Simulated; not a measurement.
{"material": "amorphous SiO₂/largely crystalline HfO₂ with an oxide layer of 50% Sc and 50% W", "family": "dipole layers between amorphous silica and largely crystalline hafnia", "design": {"dopant": "W", "codopant": "Sc", "share": 50}, "added_cations_1e14_per_cm2": {"Sc": 3.63, "W": 3.63}, "method": "Learned potentials made this structure. NEP89 quenched the two films, and PET-MAD relaxed them, and then, with every mass set to 25 u, melted the middle of the stack at 5000 K, held it at 3200 K for 4.5 ps, cooled it to 1400 K in 9 ps and then to 100 K, and relaxed it. r²SCAN at 500 eV (PAW, Γ point, dipole correction) then relaxed it for up to 12 steps, towards 0.12 eV/Å. Atoms tagged 0 stayed where the potentials put them, and those tagged 2 moved as one body. The undoped stacks' and crystalline oxides' values were calculated beforehand in the DFT code, with the same PAW files. A threshold shift is the vacuum step of a blank, which is the same stack with a layer of HfO₂, less this stack's.", "check_against_measurements": "This method missed its check: for six elements, differences between mean shifts were 0.32 V off, where 0.25 was allowed and predicting no change gives 0.44. That supports a large change's direction, and not its size. The other quantities are unchecked. Measured with Sc alone, in other stacks: −0.05 V for a whole film of its oxide, with fixed charge taken out (Adachi et al., ECS Transactions 11(4), 157, 2007). No measured shift was compared for W.", "limits": "There is no silicon channel, gate metal or fixed charge, and the layer was put at the interface by hand. The potentials have no explicit long-range electrostatics. PET-MAD's energies favour large dipoles more than r²SCAN's do, so it probably exaggerates differences between layers. The slab's free faces can set its gap. The melt's height is fixed by an assumed volume for each oxide, which the added thickness mostly repeats.", "note": "This is one small glass. Its step scatters from glass to glass by 0.6 to 1.2 V, depending on the layer, so only the mean of many is a prediction. A state's shares are as the DFT code divides it among the atoms, and another division would give other shares.", "zero_of_the_shifts": "The blank only adds HfO₂ to HfO₂, which should shift nothing, yet its vacuum step lies 0.26 ± 0.05 V from that of the stack with no layer, for an unknown cause. So the zero of these shifts is unsure by about that much, and those from the blank were mostly more negative than the measured ones. This layer's mean shift is negative from the blank and positive from the stack with no layer, so the calculation doesn't show which way it moves a threshold.", "threshold_shift_of_all_cells_V": {"mean": -0.121, "standard_error": 0.074, "cells": 128, "mean_from_the_stack_with_no_layer": 0.144}, "r2SCAN": {"vacuum_step_hafnia_less_silica_eV": -1.853, "slab_gap_eV": 3.372, "highest_filled_state_shares": {"O": 0.94, "Si": 0.0, "Hf": 0.06, "W": 0.0, "Sc": 0.0}, "lowest_empty_state_shares": {"O": 0.4, "Si": 0.01, "Hf": 0.08, "W": 0.47, "Sc": 0.03}, "threshold_shift_V": 0.062, "largest_force_left_eV_per_angstrom": 0.105, "dopants": {"Sc": {"effective_coordination_number": 4.99, "oxygen_bond_angstrom": 2.072, "share_of_its_oxygens_on_Si": 0.3, "share_of_its_oxygens_on_Hf": 0.5}, "W": {"effective_coordination_number": 4.72, "oxygen_bond_angstrom": 1.848, "share_of_its_oxygens_on_Si": 0.25, "share_of_its_oxygens_on_Hf": 0.45}}, "Si_O_Si_bridges": 44, "oxygens_on_one_Si": 9, "O_O_bonds": 0}, "structure_from_the_learned_potentials": {"cell_angstrom": [10.5, 10.5, 30.0], "elements": "O O Si O Si O Si O O O O Si O Si O O Si O O O O O O Si O O O O Si O O O Si Si Si O O Si O O Si O Si O O Si Si O O Si O Si Si O Si Si O O O O O O O O O O O Si O O Si Si Hf O O Hf O Hf Hf O O O O O O Hf O Hf O O O O O Hf Hf O Hf Hf O O Hf Hf O O Hf Hf Hf O O Hf O Hf O O O O O O Hf Hf O O O Hf O Hf O O O O O O O O O O O O Hf O O O Hf Hf O W O O O O W O O W O O Sc O O O W O Sc O O O Sc Sc O O", "tags": "11100011000100101010111111001111011110100100110001010000101110011011010122222211221222221121222212211121121121211122221212121121112111112112112111111111111111111111111111", "positions_angstrom": [[6.879, 3.243, 10.922], [1.569, 5.614, 11.798], [0.506, 6.148, 10.718], [10.055, 2.446, 9.133], [4.059, 4.326, 6.183], [10.076, 6.903, 7.974], [3.412, 9.521, 13.487], [5.341, 7.779, 15.902], [9.13, 8.247, 6.096], [6.52, 6.773, 7.937], [8.006, 0.011, 6.028], [5.043, 9.224, 10.994], [5.602, 4.932, 6.117], [1.937, 6.441, 5.875], [1.251, 7.354, 9.917], [5.473, 0.71, 6.765], [7.92, 4.409, 14.971], [7.048, 4.171, 8.169], [7.377, 7.393, 12.42], [9.766, 10.467, 7.881], [9.05, 0.409, 10.343], [5.51, 8.025, 10.014], [4.486, 10.396, 10.036], [3.578, 1.167, 9.637], [4.964, 4.872, 9.794], [9.725, 6.735, 11.5], [3.003, 5.303, 5.337], [2.064, 6.485, 7.5], [9.256, 0.484, 11.937], [8.295, 1.652, 12.514], [2.186, 3.714, 9.541], [4.626, 9.972, 14.528], [3.913, 1.186, 6.609], [8.171, 6.866, 11.105], [6.56, 4.405, 9.803], [6.28, 9.751, 11.9], [2.554, 8.311, 14.101], [9.46, 9.825, 6.391], [7.395, 5.638, 10.434], [7.665, 1.368, 8.222], [1.809, 9.397, 6.132], [8.124, 7.964, 9.898], [6.841, 5.403, 7.114], [6.835, 9.361, 8.141], [8.809, 9.569, 12.557], [0.627, 3.397, 9.923], [6.793, 7.977, 8.996], [0.389, 10.054, 5.607], [3.007, 0.001, 5.9], [7.354, 8.966, 12.839], [3.948, 2.685, 5.89], [3.755, 3.935, 9.168], [1.074, 7.456, 8.335], [0.328, 6.162, 5.57], [9.141, 1.09, 8.897], [9.542, 6.713, 6.448], [4.553, 2.419, 13.32], [3.537, 4.511, 7.663], [4.45, 2.535, 9.666], [7.169, 3.626, 13.757], [0.001, 4.896, 9.825], [3.166, 1.264, 8.055], [1.465, 8.93, 7.695], [0.72, 2.848, 11.452], [3.966, 8.673, 12.111], [2.218, 7.992, 5.37], [0.281, 0.614, 12.413], [7.809, 3.184, 12.284], [8.254, 5.712, 6.334], [2.319, 1.18, 10.643], [6.946, 0.243, 7.271], [1.67, 1.418, 12.161], [9.779, 8.813, 24.226], [2.775, 2.316, 22.657], [8.024, 4.72, 24.653], [8.027, 0.906, 23.138], [9.773, 2.318, 22.654], [4.526, 0.906, 23.141], [0.889, 4.896, 19.4], [8.019, 1.444, 20.935], [2.775, 7.564, 22.641], [1.027, 9.958, 24.658], [7.95, 6.744, 20.874], [8.03, 9.962, 24.659], [9.777, 5.036, 22.838], [6.277, 8.815, 24.23], [6.275, 10.291, 22.848], [1.028, 6.152, 23.121], [6.884, 3.826, 18.959], [9.98, 6.53, 18.828], [4.523, 9.961, 24.663], [9.122, 9.015, 19.351], [9.782, 7.564, 22.638], [2.777, 3.569, 24.239], [6.276, 3.572, 24.234], [8.024, 2.276, 24.61], [2.829, 2.476, 20.348], [9.775, 3.57, 24.236], [9.778, 10.29, 22.842], [6.396, 1.143, 15.94], [4.665, 10.407, 19.194], [9.835, 7.572, 20.536], [4.528, 2.274, 24.614], [4.596, 1.116, 20.892], [6.107, 7.591, 20.437], [1.027, 0.905, 23.136], [9.955, 2.335, 20.622], [7.893, 6.543, 17.472], [1.027, 7.516, 24.596], [0.912, 10.316, 19.08], [1.027, 4.714, 24.654], [9.293, 8.248, 17.377], [2.687, 0.348, 12.988], [7.599, 9.356, 16.943], [6.277, 5.037, 22.833], [8.03, 7.522, 24.592], [6.272, 2.317, 22.654], [2.778, 5.034, 22.84], [2.795, 7.268, 20.478], [8.027, 6.155, 23.119], [4.061, 8.684, 19.923], [4.528, 4.718, 24.655], [0.93, 6.282, 21.028], [2.776, 8.813, 24.229], [10.392, 4.519, 17.363], [8.524, 4.765, 18.18], [1.022, 2.271, 24.611], [2.662, 5.821, 19.132], [9.422, 4.097, 19.827], [4.263, 2.87, 15.951], [6.279, 7.567, 22.64], [4.414, 2.801, 18.615], [4.353, 3.682, 20.964], [1.151, 3.59, 20.934], [3.785, 5.006, 13.851], [7.698, 3.702, 16.495], [4.53, 7.521, 24.592], [2.135, 6.135, 16.746], [5.922, 2.715, 20.469], [2.777, 10.289, 22.845], [1.12, 5.78, 14.142], [4.575, 6.442, 21.068], [4.527, 6.153, 23.119], [5.916, 2.762, 17.274], [1.947, 3.871, 15.715], [6.092, 6.474, 16.778], [10.143, 6.979, 16.035], [5.766, 7.011, 18.516], [1.164, 8.673, 20.202], [9.063, 4.162, 12.13], [0.724, 5.51, 15.93], [7.076, 9.176, 14.407], [1.904, 2.658, 13.401], [6.024, 9.906, 15.816], [7.071, 5.79, 15.235], [9.813, 1.129, 18.99], [3.153, 4.203, 17.389], [0.354, 9.429, 17.397], [6.464, 9.505, 20.004], [4.899, 9.894, 17.256], [3.474, 3.296, 14.308], [1.91, 3.302, 18.645], [7.947, 0.191, 19.293], [5.122, 4.957, 16.954], [1.05, 1.046, 20.96], [2.742, 0.618, 19.008], [2.694, 6.614, 13.185], [0.266, 4.2, 13.028], [6.351, 1.283, 18.699], [9.536, 4.483, 14.779]]}, "structure_after_r2SCAN": {"cell_angstrom": [10.5, 10.5, 30.0], "elements": "O O Si O Si O Si O O O O Si O Si O O Si O O O O O O Si O O O O Si O O O Si Si Si O O Si O O Si O Si O O Si Si O O Si O Si Si O Si Si O O O O O O O O O O O Si O O Si Si Hf O O Hf O Hf Hf O O O O O O Hf O Hf O O O O O Hf Hf O Hf Hf O O Hf Hf O O Hf Hf Hf O O Hf O Hf O O O O O O Hf Hf O O O Hf O Hf O O O O O O O O O O O O Hf O O O Hf Hf O W O O O O W O O W O O Sc O O O W O Sc O O O Sc Sc O O", "tags": "11100011000100101010111111001111011110100100110001010000101110011011010122222211221222221121222212211121121121211122221212121121112111112112112111111111111111111111111111", "positions_angstrom": [[6.831, 3.212, 10.878], [1.484, 5.568, 11.874], [0.479, 6.146, 10.752], [10.055, 2.446, 9.133], [4.059, 4.326, 6.183], [10.076, 6.903, 7.974], [3.278, 9.459, 13.392], [5.04, 7.562, 15.863], [9.13, 8.247, 6.096], [6.52, 6.773, 7.937], [8.006, 0.011, 6.028], [5.026, 9.242, 10.976], [5.602, 4.932, 6.117], [1.937, 6.441, 5.875], [1.242, 7.32, 9.923], [5.473, 0.71, 6.765], [7.648, 4.192, 15.011], [7.048, 4.171, 8.169], [7.328, 7.374, 12.424], [9.766, 10.467, 7.881], [8.999, 0.373, 10.326], [5.502, 8.044, 10.001], [4.5, 10.431, 10.024], [3.567, 1.179, 9.634], [4.955, 4.886, 9.785], [9.692, 6.735, 11.521], [3.003, 5.303, 5.337], [2.064, 6.485, 7.5], [9.19, 0.432, 11.92], [8.287, 1.644, 12.49], [2.168, 3.755, 9.562], [4.433, 9.828, 14.528], [3.913, 1.186, 6.609], [8.139, 6.857, 11.115], [6.543, 4.406, 9.785], [6.251, 9.749, 11.91], [2.359, 8.283, 13.978], [9.46, 9.825, 6.391], [7.376, 5.626, 10.434], [7.665, 1.368, 8.222], [1.809, 9.397, 6.132], [8.116, 7.953, 9.907], [6.841, 5.403, 7.114], [6.835, 9.361, 8.141], [8.73, 9.563, 12.631], [0.61, 3.408, 9.924], [6.793, 7.977, 8.996], [0.389, 10.054, 5.607], [3.007, 0.001, 5.9], [7.276, 8.935, 12.878], [3.948, 2.685, 5.89], [3.738, 3.957, 9.175], [1.074, 7.456, 8.335], [0.328, 6.162, 5.57], [9.141, 1.09, 8.897], [9.542, 6.713, 6.448], [4.415, 2.424, 13.365], [3.537, 4.511, 7.663], [4.416, 2.556, 9.678], [6.985, 3.484, 13.711], [-0.036, 4.897, 9.858], [3.166, 1.264, 8.055], [1.465, 8.93, 7.695], [0.657, 2.825, 11.443], [3.915, 8.718, 12.046], [2.218, 7.992, 5.37], [0.23, 0.537, 12.339], [7.706, 3.138, 12.262], [8.254, 5.712, 6.334], [2.294, 1.194, 10.623], [6.946, 0.243, 7.271], [1.591, 1.38, 12.121], [9.274, 8.544, 24.288], [2.271, 2.047, 22.719], [7.52, 4.451, 24.715], [7.523, 0.637, 23.2], [9.269, 2.049, 22.716], [4.022, 0.637, 23.203], [0.454, 4.609, 19.486], [7.53, 1.153, 20.999], [2.271, 7.295, 22.703], [0.523, 9.689, 24.72], [7.457, 6.463, 20.921], [7.526, 9.693, 24.721], [9.273, 4.768, 22.9], [5.773, 8.546, 24.292], [5.771, 10.022, 22.911], [0.524, 5.883, 23.183], [6.484, 3.534, 18.994], [9.526, 6.265, 18.901], [4.019, 9.692, 24.726], [8.69, 8.752, 19.429], [9.278, 7.295, 22.7], [2.273, 3.3, 24.301], [5.772, 3.304, 24.296], [7.52, 2.007, 24.672], [2.354, 2.171, 20.434], [9.271, 3.301, 24.298], [9.274, 10.022, 22.904], [6.155, 0.911, 16.036], [4.202, 10.121, 19.195], [9.356, 7.294, 20.608], [4.024, 2.005, 24.676], [4.121, 0.829, 20.926], [5.618, 7.3, 20.452], [0.523, 0.636, 23.198], [9.453, 2.056, 20.683], [7.481, 6.26, 17.533], [0.522, 7.247, 24.659], [0.438, 10.042, 19.164], [0.523, 4.445, 24.716], [8.929, 7.942, 17.452], [2.619, 0.344, 12.969], [7.245, 9.07, 17.021], [5.773, 4.768, 22.895], [7.525, 7.253, 24.654], [5.768, 2.048, 22.716], [2.274, 4.765, 22.902], [2.312, 7.02, 20.541], [7.523, 5.886, 23.181], [3.576, 8.389, 19.886], [4.024, 4.45, 24.717], [0.443, 6.004, 21.098], [2.272, 8.544, 24.291], [10.009, 4.256, 17.47], [8.119, 4.493, 18.234], [0.518, 2.002, 24.673], [2.213, 5.55, 19.234], [8.974, 3.828, 19.899], [3.906, 2.562, 16.041], [5.774, 7.298, 22.702], [4.036, 2.56, 18.657], [3.864, 3.39, 21.021], [0.67, 3.288, 21.0], [3.537, 4.882, 14.123], [7.353, 3.459, 16.512], [4.026, 7.252, 24.654], [1.738, 5.906, 16.866], [5.438, 2.433, 20.494], [2.272, 10.02, 22.907], [0.812, 5.642, 14.245], [4.088, 6.194, 21.131], [4.023, 5.884, 23.182], [5.567, 2.491, 17.326], [1.597, 3.656, 15.803], [5.722, 6.227, 16.771], [9.752, 6.678, 16.118], [5.347, 6.764, 18.506], [0.686, 8.407, 20.302], [8.921, 4.178, 12.161], [0.368, 5.218, 16.018], [6.906, 9.073, 14.44], [1.731, 2.563, 13.432], [5.756, 9.68, 15.855], [6.766, 5.56, 15.267], [9.336, 0.864, 19.047], [2.789, 3.951, 17.507], [-0.024, 9.122, 17.487], [5.977, 9.22, 20.054], [4.56, 9.675, 17.254], [3.258, 3.126, 14.394], [1.518, 3.042, 18.726], [7.476, -0.105, 19.343], [4.749, 4.712, 16.943], [0.543, 0.759, 21.036], [2.272, 0.344, 19.082], [2.424, 6.45, 13.419], [0.095, 4.098, 13.048], [5.9, 1.008, 18.767], [9.274, 4.232, 14.86]]}, "run_times": ["melt and quench of 2 cells with the learned potential PET-MAD, 64 runs (170 atoms): 4,254 to 5,451 s each on 4 vCPUs (AMD EPYC).", "r²SCAN relaxation, 128 runs (170 atoms): 150 to 1,060 s each on 16 vCPUs (AMD EPYC, Intel Xeon).", "HSE06 single point, 4 runs (170 atoms): 448 to 1,343 s each on 16 vCPUs (AMD EPYC, Intel Xeon)."]}